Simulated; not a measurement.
{"formula": "YOs2", "space_group": "P6_3/mmc", "property": "relaxed structure and ground state", "method": {"name": "r²SCAN+D3", "program": "dft", "in_general": "The crystal is relaxed with density functional theory in a plane-wave PAW code, using r²SCAN+D3, with spin. That is r²SCAN, a meta-GGA functional, with the D3(BJ) correction for dispersion forces. DFT starts from a learned potential's guess (PET-MAD or PET-OMat) where that lies near the starting structure, and from the starting structure too where the guess goes far. A few collinear magnetic orders are tried wherever a moment survives, and the relaxation keeps the starting symmetry unless such an order lowers it. All this is at 0 K, for perfectly ordered crystals, without zero-point energy, spin–orbit coupling or a Hubbard U. D3 adds an attraction between pairs of atoms, whose strength goes by their elements and their numbers of neighbours. It is used with Becke–Johnson damping and without its three-body term. D4 has one, but its pair terms differ too, since they depend on charges and have other fitted numbers. In the binding between layers, chains or molecules, that difference outweighed the triples in about half of 38 crystals that we compared. For some elements the pairs' strength can change abruptly with the number of neighbours, which put steps of up to 75 meV per atom in the energies of their measured crystals as we scaled the cells. Such steps turned up with Cr, Mn, Fe, Co, Ni, Ge, Mo, Tc, Ru, Pd, In, Sn, W, Re, Tl and Pb, though seldom with some of them."}, "structure": {"cell": {"a": 5.254, "c": 8.878}, "sites": [["Y", "4f", "1/3", "2/3", 0.0656], ["Os", "2a", 0, 0, 0], ["Os", "6h", 0.8289, 0.6578, 0.25]], "relaxed_in": "r²SCAN+D3", "starting_structure": "a calculated one from the Materials Project", "before_relaxation": {"space_group": "P6_3/mmc", "cell": {"a": 5.278, "c": 8.931}, "sites": [["Y", "4f", "1/3", "2/3", 0.0657], ["Os", "2a", 0, 0, 0], ["Os", "6h", 0.8288, 0.6576, 0.25]]}}, "values": {"volume_Å3_per_atom": 17.69, "density_g_per_cm3": 14.69, "formation_energy_eV_per_atom": -0.329, "band_gap_eV": 0.0, "magnetic_order": "none"}, "notes_on_the_results": {"notes": ["Relaxed YOs₂: space group P6_3/mmc, 12 atoms in the primitive cell, 17.69 Å³ per atom, 14.69 g/cm³", "Neighbours: Y has 12 Os (3 at 3.09, 6 at 3.10 and 3 at 3.17 Å) and 4 Y (3 at 3.25 and 1 at 3.27 Å). Os1 has 6 Os at 2.71 Å and 6 Y at 3.09 Å [icosahedron]. Os2 has 6 Os (2 at 2.56, 2 at 2.70 and 2 at 2.71 Å) and 6 Y (4 at 3.10 and 2 at 3.17 Å) [icosahedron].", "Formation energy: −0.329 eV per atom, from hcp Y (space group P6_3/mmc, ferromagnetic in r²SCAN+D3, unlike the real metal; the moments lower it by about 40 meV per atom) and hcp Os (space group P6_3/mmc).", "Magnetism: no moments. No lower state came from starting with parallel or opposed spins. The first, coarse run had moments, which died in the relaxation.", "Band gap (r²SCAN+D3): none, so it is a metal. The density of states at the Fermi level, averaged over about 0.1 eV, is 1.00 per eV per atom."]}, "run_times": {"this_calculation": ["r²SCAN+D3 single point, 15 runs (12 atoms): from 6 s (196 k-points, light settings) to 62 s (196 k-points, spin-polarised, light settings) on 4 vCPUs, summing to 6.6 min.", "r²SCAN+D3 single point, 4 runs (spin-polarised, light settings): from 16 s (12 atoms, 196 k-points) to 31 s (24 atoms, 96 k-points) on 16 vCPUs, summing to 1.7 min.", "r²SCAN+D3 relaxation, 2 runs (12 atoms, 245 k-points, spin-polarised, 6 steps): 11 to 20 s each on 16 vCPUs.", "r²SCAN+D3 single point with band energies (12 atoms, 320 k-points, bands at 125 k-points): 11 s on 16 vCPUs (AMD EPYC).", "s-dftd3, D3 dispersion energies at several volumes (12 atoms): 1 s on 4 vCPUs (AMD EPYC).", "Together these used 65 vCPU-minutes."]}}